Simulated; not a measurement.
{"material": "amorphous SiO₂/largely crystalline HfO₂ with an oxide layer of 50% Bi and 50% Sc, at 3.6×10¹⁴ cations/cm²", "family": "thinner and thicker dipole layers between amorphous silica and largely crystalline hafnia", "design": {"dopant": "Sc", "codopant": "Bi", "share": 50, "cations": 4}, "added_cations_1e14_per_cm2": {"Bi": 1.81, "Sc": 1.81}, "method": "Learned potentials made this structure. NEP89 quenched the two films, and PET-MAD relaxed them, and then, with every mass set to 25 u, melted the middle of the stack at 5000 K, held it at 3200 K for 4.5 ps, cooled it to 1400 K in 9 ps and then to 100 K, and relaxed it. r²SCAN at 500 eV (PAW, Γ point, dipole correction) then relaxed it for up to 12 steps, towards 0.12 eV/Å. Atoms tagged 0 stayed where the potentials put them, and those tagged 2 moved as one body. The undoped stacks' and crystalline oxides' values were calculated beforehand in the DFT code, with the same PAW files. A threshold shift is the vacuum step of a blank, which is the same stack with a layer of HfO₂, less this stack's. The blank's layer has as many cations as this one. What HSE06 adds to the blank is taken from a blank with eight. No cell was tested for whether bonds still join the silica to the hafnia.", "check_against_measurements": "At this dose the method failed its check. With La, Al and Y, mean shifts from the blank were 0.165 V off, where predicting no shift gives 0.166, though the three came out in the measured order. From the stack with no layer, which wasn't the check's zero, they were 0.05 V off. The measured values were interpolated or scaled from other doses, and the other elements and quantities are unchecked at this one. No measured shift was compared for Bi. Measured with Sc alone, in other stacks: −0.05 V for a whole film of its oxide, with fixed charge taken out (Adachi et al., ECS Transactions 11(4), 157, 2007).", "limits": "There is no silicon channel, gate metal or fixed charge, and the layer was put at the interface by hand. The potentials have no explicit long-range electrostatics. PET-MAD's energies favour large dipoles more than r²SCAN's do, so it probably exaggerates differences between layers. The slab's free faces can set its gap. The melt's height is fixed by an assumed volume for each oxide, which the added thickness mostly repeats.", "note": "This is one small glass. Its step scatters from glass to glass by 0.6 to 1.2 V, depending on the layer, so only the mean of many is a prediction. A state's shares are as the DFT code divides it among the atoms, and another division would give other shares.", "zero_of_the_shifts": "The blank only adds HfO₂ to HfO₂, which should shift nothing, yet its vacuum step lies 0.21 ± 0.05 V from that of the stack with no layer, for an unknown cause. So the zero of these shifts is unsure by about that much, and those from the blank were mostly more negative than the measured ones.", "threshold_shift_of_all_cells_V": {"mean": -0.332, "standard_error": 0.062, "cells": 126, "mean_from_the_stack_with_no_layer": -0.119}, "r2SCAN": {"vacuum_step_hafnia_less_silica_eV": -1.159, "slab_gap_eV": 4.337, "highest_filled_state_shares": {"O": 0.82, "Si": 0.0, "Hf": 0.04, "Sc": 0.01, "Bi": 0.14}, "lowest_empty_state_shares": {"O": 0.4, "Si": 0.0, "Hf": 0.54, "Sc": 0.0, "Bi": 0.06}, "threshold_shift_V": 0.868, "largest_force_left_eV_per_angstrom": 0.057, "dopants": {"Bi": {"effective_coordination_number": 4.13, "oxygen_bond_angstrom": 2.223, "share_of_its_oxygens_on_Si": 0.11, "share_of_its_oxygens_on_Hf": 1.0}, "Sc": {"effective_coordination_number": 5.05, "oxygen_bond_angstrom": 2.051, "share_of_its_oxygens_on_Si": 0.18, "share_of_its_oxygens_on_Hf": 0.91}}, "Si_O_Si_bridges": 48, "oxygens_on_one_Si": 1, "O_O_bonds": 0}, "structure_from_the_learned_potentials": {"cell_angstrom": [10.5, 10.5, 28.0], "elements": "O O O O Si O O Si O Si O Si O O O O O Si Si O O Si Si Si O Si O O O Si O O O Si Si O O O Si O Si O O Si O Si O O Si O O O O O Si O O O O O O Si O Si Si O O O Si O O Si O O Hf O O O O O Hf O Hf Hf O O O Hf Hf O Hf Hf O O Hf Hf O O O O O O O O O Hf O O Hf Hf O O O O O O O Hf O O O Hf Hf Hf O Hf Hf O O O Hf O O O Hf O O O Hf O Hf O Hf O Sc Sc O O O Bi O O O Bi", "tags": "1110101011001110101010100111111101010000011100000000000110011100111100011122121222121121222221111111221212212122121121211121112222122112211121221111111111", "positions_angstrom": [[0.993, 8.143, 12.158], [7.715, 8.413, 9.671], [7.911, 4.295, 11.473], [5.884, 2.443, 5.625], [0.697, 1.822, 11.62], [0.564, 1.267, 5.54], [7.232, 1.769, 12.098], [8.22, 1.629, 8.425], [8.633, 6.01, 9.571], [3.709, 5.341, 10.587], [4.979, 0.571, 7.39], [3.121, 4.092, 7.808], [6.526, 9.702, 11.76], [0.491, 9.371, 9.843], [9.097, 9.202, 11.756], [8.508, 2.124, 5.386], [9.845, 2.598, 12.095], [9.2, 8.319, 6.002], [1.38, 8.167, 9.162], [8.0, 7.351, 5.396], [5.777, 0.961, 9.956], [5.835, 0.018, 8.644], [7.666, 8.599, 11.285], [1.862, 1.843, 8.902], [3.276, 1.653, 5.756], [4.32, 7.798, 9.193], [8.481, 2.141, 9.912], [3.155, 4.963, 9.138], [9.93, 5.878, 11.889], [0.984, 6.509, 11.656], [9.534, 6.138, 16.828], [0.839, 6.844, 9.96], [7.012, 6.582, 7.673], [8.471, 5.797, 11.17], [3.934, 6.487, 6.295], [2.911, 8.42, 9.664], [9.583, 1.3, 7.622], [5.411, 6.386, 5.6], [4.66, 1.943, 6.575], [0.157, 7.94, 5.353], [6.974, 6.236, 6.072], [0.639, 0.279, 12.092], [3.203, 1.871, 9.85], [8.362, 2.724, 11.409], [1.915, 0.639, 7.811], [9.534, 1.0, 6.018], [1.792, 3.168, 7.94], [2.84, 7.321, 5.436], [8.152, 7.243, 8.634], [7.395, 0.229, 8.237], [2.162, 9.77, 5.55], [4.149, 7.168, 7.736], [7.429, 4.682, 5.754], [3.195, 5.057, 6.52], [1.643, 8.293, 5.933], [4.628, 1.393, 12.107], [4.728, 6.609, 10.281], [9.048, 9.944, 5.751], [7.467, 2.858, 7.667], [7.565, 7.032, 11.796], [4.233, 3.933, 11.275], [6.052, 0.785, 11.539], [4.41, 3.12, 7.664], [1.981, 0.748, 6.165], [3.588, 2.408, 11.344], [0.676, 1.852, 9.99], [5.345, 9.036, 9.036], [2.123, 2.484, 12.13], [7.337, 3.072, 6.059], [9.196, 7.953, 7.605], [1.437, 8.235, 7.53], [0.175, 9.387, 11.439], [3.94, 1.495, 15.531], [0.539, 9.04, 18.864], [2.231, 0.558, 22.219], [0.478, 6.956, 22.643], [0.475, 4.402, 15.271], [2.234, 9.804, 20.635], [1.958, 1.188, 17.504], [5.732, 9.812, 20.631], [9.23, 0.559, 22.217], [5.731, 7.284, 20.832], [0.42, 7.556, 17.407], [5.731, 0.561, 22.216], [8.016, 6.643, 14.898], [0.921, 1.626, 15.094], [5.731, 2.034, 20.826], [0.494, 2.578, 16.778], [7.482, 8.398, 21.115], [7.482, 4.516, 22.588], [5.731, 5.811, 22.22], [0.483, 3.144, 21.117], [3.982, 4.515, 22.592], [5.702, 6.023, 16.725], [7.48, 7.151, 16.75], [9.278, 4.81, 18.515], [9.728, 1.08, 17.52], [0.381, 6.098, 18.924], [2.452, 9.127, 16.719], [4.08, 5.938, 18.622], [0.481, 4.514, 22.588], [9.232, 7.28, 20.822], [0.549, 3.498, 18.844], [7.484, 6.958, 22.642], [9.038, 8.639, 17.075], [7.482, 3.148, 21.114], [2.231, 7.277, 20.829], [1.164, 6.093, 13.424], [3.98, 8.396, 21.119], [9.037, 10.003, 18.501], [7.482, 9.766, 22.59], [0.48, 9.763, 22.586], [7.541, 3.375, 18.939], [2.231, 2.027, 20.827], [7.243, 0.544, 18.336], [3.959, 8.569, 18.912], [3.979, 6.957, 22.647], [5.754, 4.746, 18.449], [9.232, 2.03, 20.828], [2.506, 5.84, 11.526], [4.285, 0.589, 18.422], [2.221, 4.941, 18.58], [3.981, 3.147, 21.117], [4.089, 7.217, 17.001], [9.192, 3.601, 16.88], [2.494, 10.058, 18.526], [2.231, 5.807, 22.22], [5.731, 4.562, 20.633], [3.981, 1.707, 22.643], [3.983, 9.765, 22.592], [2.416, 0.368, 15.369], [7.48, 1.708, 22.641], [9.229, 9.807, 20.632], [2.409, 3.787, 16.837], [5.762, 9.692, 18.529], [9.232, 4.557, 20.631], [0.481, 1.705, 22.646], [7.534, 5.901, 18.414], [9.912, 6.065, 14.76], [0.425, 7.68, 15.312], [9.231, 5.81, 22.214], [7.446, 8.616, 19.066], [0.482, 8.393, 21.114], [2.234, 4.556, 20.636], [3.884, 2.303, 17.35], [2.086, 7.864, 14.167], [3.895, 3.483, 19.052], [5.634, 3.308, 17.073], [2.141, 6.54, 17.277], [2.488, 4.578, 14.639], [3.398, 6.603, 15.086], [2.713, 9.627, 13.915], [5.795, 8.55, 16.857], [7.538, 2.202, 16.976]]}, "structure_after_r2SCAN": {"cell_angstrom": [10.5, 10.5, 28.0], "elements": "O O O O Si O O Si O Si O Si O O O O O Si Si O O Si Si Si O Si O O O Si O O O Si Si O O O Si O Si O O Si O Si O O Si O O O O O Si O O O O O O Si O Si Si O O O Si O O Si O O Hf O O O O O Hf O Hf Hf O O O Hf Hf O Hf Hf O O Hf Hf O O O O O O O O O Hf O O Hf Hf O O O O O O O Hf O O O Hf Hf Hf O Hf Hf O O O Hf O O O Hf O O O Hf O Hf O Hf O Sc Sc O O O Bi O O O Bi", "tags": "1110101011001110101010100111111101010000011100000000000110011100111100011122121222121121222221111111221212212122121121211121112222122112211121221111111111", "positions_angstrom": [[1.047, 8.273, 12.09], [7.694, 8.414, 9.659], [7.944, 4.339, 11.473], [5.884, 2.443, 5.625], [0.695, 1.885, 11.606], [0.564, 1.267, 5.54], [7.228, 1.814, 12.091], [8.22, 1.629, 8.425], [8.665, 6.034, 9.582], [3.712, 5.352, 10.57], [4.979, 0.571, 7.39], [3.121, 4.092, 7.808], [6.537, 9.73, 11.753], [0.496, 9.444, 9.788], [9.105, 9.235, 11.702], [8.508, 2.124, 5.386], [9.844, 2.656, 12.082], [9.2, 8.319, 6.002], [1.388, 8.218, 9.155], [8.0, 7.351, 5.396], [5.781, 0.97, 9.949], [5.835, 0.018, 8.644], [7.668, 8.621, 11.271], [1.862, 1.843, 8.902], [3.276, 1.653, 5.756], [4.318, 7.81, 9.188], [8.476, 2.153, 9.91], [3.148, 4.97, 9.129], [9.977, 5.959, 11.905], [1.023, 6.608, 11.656], [9.703, 6.508, 16.798], [0.843, 6.908, 9.959], [7.012, 6.582, 7.673], [8.516, 5.839, 11.187], [3.934, 6.487, 6.295], [2.921, 8.455, 9.663], [9.583, 1.3, 7.622], [5.411, 6.386, 5.6], [4.66, 1.943, 6.575], [0.157, 7.94, 5.353], [6.974, 6.236, 6.072], [0.604, 0.348, 12.074], [3.204, 1.871, 9.844], [8.362, 2.762, 11.397], [1.915, 0.639, 7.811], [9.534, 1.0, 6.018], [1.792, 3.168, 7.94], [2.84, 7.321, 5.436], [8.152, 7.243, 8.634], [7.395, 0.229, 8.237], [2.162, 9.77, 5.55], [4.149, 7.168, 7.736], [7.429, 4.682, 5.754], [3.195, 5.057, 6.52], [1.643, 8.293, 5.933], [4.63, 1.416, 12.092], [4.731, 6.62, 10.268], [9.048, 9.944, 5.751], [7.467, 2.858, 7.667], [7.587, 7.061, 11.798], [4.24, 3.946, 11.25], [6.057, 0.812, 11.533], [4.41, 3.12, 7.664], [1.981, 0.748, 6.165], [3.588, 2.427, 11.331], [0.67, 1.89, 9.977], [5.346, 9.039, 9.027], [2.126, 2.53, 12.103], [7.337, 3.072, 6.059], [9.196, 7.953, 7.605], [1.437, 8.235, 7.53], [0.17, 9.47, 11.381], [4.089, 1.82, 15.447], [0.734, 9.42, 18.791], [2.429, 0.962, 22.148], [0.677, 7.36, 22.573], [0.67, 4.721, 15.288], [2.433, 10.208, 20.564], [2.144, 1.555, 17.44], [5.93, 10.216, 20.561], [9.428, 0.963, 22.146], [5.93, 7.689, 20.762], [0.612, 7.915, 17.35], [5.929, 0.966, 22.145], [8.191, 7.0, 14.866], [1.083, 1.957, 15.04], [5.929, 2.439, 20.755], [0.677, 2.94, 16.711], [7.68, 8.802, 21.044], [7.68, 4.92, 22.518], [5.929, 6.215, 22.15], [0.681, 3.548, 21.046], [4.181, 4.919, 22.521], [5.892, 6.389, 16.655], [7.661, 7.534, 16.709], [9.455, 5.181, 18.455], [9.904, 1.462, 17.454], [0.572, 6.477, 18.866], [2.653, 9.482, 16.666], [4.276, 6.322, 18.549], [0.679, 4.918, 22.518], [9.43, 7.684, 20.752], [0.741, 3.876, 18.764], [7.682, 7.362, 22.572], [9.244, 9.018, 16.998], [7.68, 3.552, 21.044], [2.429, 7.681, 20.758], [1.266, 6.322, 13.404], [4.178, 8.8, 21.048], [9.232, 10.379, 18.422], [7.68, 10.17, 22.52], [0.678, 10.168, 22.515], [7.729, 3.755, 18.865], [2.43, 2.431, 20.757], [7.424, 0.913, 18.198], [4.155, 8.947, 18.847], [4.177, 7.361, 22.576], [5.944, 5.117, 18.374], [9.431, 2.434, 20.757], [2.509, 5.866, 11.495], [4.476, 0.956, 18.341], [2.42, 5.315, 18.512], [4.179, 3.552, 21.046], [4.272, 7.579, 16.926], [9.356, 3.976, 16.809], [2.688, 10.428, 18.459], [2.429, 6.212, 22.15], [5.929, 4.967, 20.563], [4.179, 2.111, 22.572], [4.181, 10.169, 22.522], [2.567, 0.688, 15.308], [7.678, 2.113, 22.57], [9.427, 10.212, 20.562], [2.627, 4.152, 16.77], [5.952, 10.065, 18.46], [9.43, 4.961, 20.56], [0.679, 2.109, 22.576], [7.713, 6.286, 18.37], [10.067, 6.36, 14.763], [0.611, 7.988, 15.25], [9.429, 6.214, 22.144], [7.643, 9.004, 18.985], [0.68, 8.797, 21.044], [2.432, 4.96, 20.565], [4.075, 2.655, 17.268], [2.216, 8.153, 14.038], [4.093, 3.862, 18.974], [5.833, 3.659, 17.004], [2.332, 6.899, 17.211], [2.678, 4.9, 14.613], [3.548, 6.927, 15.002], [2.789, 9.943, 13.837], [5.977, 8.924, 16.784], [7.727, 2.574, 16.857]]}, "run_times": ["melt and quench of 2 cells with the learned potential PET-MAD, 64 runs (154 atoms): 2,175 to 4,203 s each on 4 vCPUs (AMD EPYC, Intel Xeon).", "r²SCAN relaxation, 128 runs (154 atoms): 75 to 1,168 s each on 16 vCPUs (AMD EPYC, Intel Xeon).", "HSE06 single point, 4 runs (154 atoms): 345 to 671 s each on 16 vCPUs (AMD EPYC, Intel Xeon)."]}